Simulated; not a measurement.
{"formula": "CuHgF4", "space_group": "I4/mcm", "property": "Bader charges", "method": {"name": "r²SCAN+U (U = 3 eV on Cu), with Bader's analysis of the density", "program": "our DFT code", "known_error": "In our tests on over 100 crystals, our DFT code's and VASP's mean charges of an element differed by 0.01 e in the median, and by about 0.3 e at most, in perchlorates, where our DFT code's match a calculation with all the electrons."}, "notes": ["A Bader charge is not an oxidation state: in a salt it's usually smaller, and in an alloy it also counts how the atoms share the space.", "Our own script averages the atoms' charges, and gives any maximum of the density on a bond between two like atoms of a non-metal or metalloid to those atoms.", "The values leave out spin–orbit coupling.", "The remaining notes are on the crystal's structure and ground state.", "In our tests on five chlorides and bromides, the gap in r²SCAN with a U was up to 1.5 eV too narrow. We have tested no fluoride, whose gap may be several eV too narrow.", "With spin–orbit coupling a gap in r²SCAN+U is usually too narrow, so it needn't be nearer the real one than the gap without.", "r²SCAN+U can choose the wrong magnetic order, or give one to a crystal that really has none."], "caution": "The crystal's structure or ground state is in some doubt; see the notes after the results.", "values": {"mean_charges_e": {"Cu": 1.42, "Hg": 1.41, "F": -0.71}, "mean_basin_volumes_Å3": {"Cu": 10.2, "Hg": 16.5, "F": 12.6}}, "structure": {"cell": {"a": 5.432, "c": 10.458}, "sites": [["Cu", "4d", 0, 0.5, 0], ["Hg", "4a", 0, 0, 0.25], ["F", "16l", 0.1795, 0.6795, 0.1249]], "relaxed_in": "r²SCAN+U (U = 3 eV on Cu)", "starting_structure": "a calculated one, made by putting other elements into a structure from the Materials Project or the Crystallography Open Database and relaxing it with the learned potential PET-OMat"}, "ground_state": {"method": "r²SCAN+U", "program": "our DFT code", "energy_above_hull_meV_per_atom": 0, "magnetic_order": "antiferromagnetic"}, "notes_on_the_results": {"notes": ["The remaining notes are on the crystal's structure and ground state.", "The ground state's band edges weren't searched for again with spin–orbit coupling, so its gap with that may be too wide."]}, "run_times": {"this_property": ["Our DFT code, r²SCAN+U single point with Bader charges (24 atoms, 128 k-points, spin-polarised): 27 s on 16 vCPUs (Intel Xeon)."]}}